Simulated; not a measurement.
{"formula": "Ag2MnSnS4", "space_group": "Pmn2_1", "property": "Mössbauer parameters", "of": {"nucleus": "119Sn"}, "method": {"name": "r²SCAN", "program": "dft", "known_error": "In our tests its isomer shifts missed 27 measured ones by 0.12 mm/s on average, and its splittings were typically a quarter off, and too large for tin(II)."}, "notes": ["The parameters are for atoms at rest. Velocities are for the γ ray of 23.87 keV. The splitting has the sign of eQVzz, for the excited level's tabulated quadrupole moment Q of −132 mb (Stone, IAEA, INDC(NDS)-0833, 2021).", "The hyperfine field rests on the calculated magnetic order, leaves out its orbital and dipolar parts, and isn't given as a value. At Sb in Pd₂MnSb it was 15% too large (Phys. Rev. C 13, OSTI 7362589).", "The isomer shift is against CaSnO₃ or SnO₂, from the density at the nucleus by a straight line that is fitted to the measured shifts of 27 sites. How well it ranks similar crystals hasn't been tested.", "Spin–orbit coupling is left out, which can move the gradients at and beside Sn. In our tests it moved some heavy elements' by next to nothing, and Bi's in Bi₂Se₃ by over half.", "The gradients are those of the magnetic state, whose order, uneven filling of the orbitals or slight distortion can give a site a gradient or an asymmetry that the structure's symmetry forbids.", "The remaining notes are on the crystal's structure and ground state.", "r²SCAN can choose the wrong magnetic order, or give one to a crystal that really has none."], "caution": "The crystal's structure or ground state is in some doubt; see the notes after the results.", "values": {"sites": {"Sn": {"isomer_shift_mm_per_s": 1.43, "quadrupole_splitting_mm_per_s": -0.14, "Vzz_1e21_V_per_m2": 1.7, "asymmetry": 0.38, "Vzz_axis": "at 63° to its shortest bond (to S)", "contact_hyperfine_field_T": null}}}, "structure": {"cell": {"a": 7.896, "b": 7.143, "c": 6.694}, "sites": [["Ag", "4b", 0.253, 0.1725, 0], ["Mn", "2a", 0, 0.6576, 0.0176], ["Sn", "2a", 0, 0.3362, 0.5139], ["S", "2a", 0, 0.3465, 0.1531], ["S", "2a", 0, 0.6459, 0.6568], ["S", "4b", 0.2495, 0.8321, 0.1222]], "relaxed_in": "r²SCAN", "starting_structure": "a calculated one from the Materials Project"}, "ground_state": {"method": "r²SCAN", "program": "dft", "energy_above_hull_meV_per_atom": 5, "magnetic_order": "antiferromagnetic"}, "notes_on_the_results": {"notes": ["At Sn the calculation gives a contact hyperfine field of size 0.3 T.", "By Löwdin's projections, Sn's valence shell holds 1.19 s and 1.95 p electrons, of which the p orbital along the axis of Vzz holds 0.64 electrons, and the two across it 0.66 each on average. These counts move charge from anions to cations, so they compare only between sites with like neighbours, and to about 0.03 electron. In our tests an imbalance of under 0.2 electron followed the gradient poorly. In a few test crystals an s electron was worth about +3.6 mm/s of shift, and a p electron −0.4.", "The remaining notes are on the crystal's structure and ground state.", "The crystal lies 5 meV per atom above another structure of this formula, one built by analogy with a form of Ag₂ZnSnS₄, in space group I-4.", "Without a U, the gap in r²SCAN of a compound with moments on an open d shell can be several times too narrow."]}, "run_times": {"this_property": ["r²SCAN single point with electric field gradients (32 atoms, 54 k-points, spin-polarised): 80 s on 16 vCPUs (AMD EPYC).", "r²SCAN single point (32 atoms, 54 k-points, spin-polarised): 1.8 min on 16 vCPUs (AMD EPYC).", "Together these used 50 vCPU-minutes."]}}